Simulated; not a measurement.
{"film": "Ru", "face": "Ru(10-15)", "precursor": "Ru(cymene)(chd)", "co_reactants": ["O3"], "abbreviations": {"cymene": "p-cymene, C10H14", "chd": "1,3-cyclohexadiene, C6H8", "C6H6": "benzene, C6H6"}, "about": "A calculated cycle of thermal atomic layer deposition (ALD), in growth on one face of the film itself, so it says nothing of nucleation on another material. Its values are calculated, and use a measurement only where they say so. The precursor and the process may never have been tried, and volatility wasn't calculated. * marks an adsorbed species, (g) a gas and (s) a solid. Formulas show which atoms are joined, and no multiple bonds.", "caveat": "In rev-vdW-DF2's tests of this slab with Cl, CO and an adatom, a finer k-mesh than the energies' moved an energy of adsorption by up to 0.01 eV (0.6%), a wider cell (where the site was the same) by 0.01 eV (0.6%), and more held layers by 0.13 eV (7.0%), where the percentages are of those energies' mean size.", "series": ["Thermal ALD on Ru(10-15) with O3, in which the metal's precursor changes", "Thermal ALD on Ru(10-15) from Ru(cymene)(chd), in which the co-reactant changes", "Thermal ALD from Ru(cymene)(chd) and O3, in which the film or its face changes"], "conditions": "Ru(cymene)(chd) at 10 Pa for 2 s, then O3 at 100 Pa for 10 s, each followed by 5 s in vacuum.", "method": {"slab": "The slab was cut from the crystal at rev-vdW-DF2's lattice (a = 2.711, c = 4.276 Å), and is 7.2 Å thick, with its lowest 50% of atoms held. It has narrow (0001) terraces, between steps of both close-packed sorts.", "dft": "Plane-wave PAW DFT in our DFT code. Each adsorbed fragment and each step was calculated alone on a slab about 11 to 14 Å wide. Learned potentials proposed poses and paths, and rev-vdW-DF2 gave the structures and the adsorbates' harmonic vibrations. r²SCAN+rVV10, optB88-vdW and RPBE are single points on those. optB88-vdW is close kin to rev-vdW-DF2, so their agreement shows little. RPBE has no dispersion, and can leave a molecule unbound on those structures, which acts as a false barrier to its landing, so its kinetics means little for bulky precursors.", "network": "The steps were listed by rule: the loss of each ligand, the scissions of small fragments, chosen transfers of H and of ligands, and the ways to volatile products. A step outside that list may be faster. A metal complex or silane that any of our cycles doses is taken only in the pose in which it lands, even where a step makes it on the face. Some have a form that is lower by 0.2 to about 2 eV, so such a step can be far too slow. A larger ligand breaks down only by the one or two routes that a rough search with the learned potential PET-MAD found easiest, and takes H in one order. That choice matters: for one Ru precursor, adding other cycles' carbon fragments cut the growth 7 to 600 times, and the precursor's own deposition thousands of times.", "rates": "Harmonic transition-state theory, on the adsorbates' own modes less a saddle's lowest, with those under 50 cm⁻¹ raised to that, and ideal gases with their full entropy. There's no tunnelling, and equivalent paths count once. Diffusion and a molecule's landing in its adsorbed state are assumed to have no barrier. An atom joins or leaves a solid, with no barrier, as a bare adatom. On a flat face a lone one usually lies well above the solid, so the last ligand may leave more easily at a real step or island. A metal atom can also do so with one of the face's O, as at a kink, and in a further run with one halogen. Either can give etching, which may or may not be real. Where DFT's layers of a compound film's own elements, or of Al or Zn, gather into islands, atoms also pass straight between those and the solids, which can speed etching as well as growth, though a step's values are a lone adatom's. Other atoms first have to leave theirs.", "simulation": "Our own mean-field rate equations, with 15 sites a nm² and nothing fitted to measurements, ran from the clean face for up to 100 cycles. Residues can go on building up for thousands, so even a growth that isn't marked as still changing may later fall, or stop. By-products never return, one with a metal, Si or B but no C or H leaves no faster than its vapour pressure in that functional allows (where it isn't also a reactant, and the calculated solids and 100 Pa of O2 can make it up; RPBE's is often many powers of ten above the others', and can give false etching), and the face keeps its structure. In a cycle, residues stay on top and block the face, and a solid that their chemical potentials favour is only noted. The precursor was also run by itself, on the steps that all its cycles on this face share, and once more with its metal's carbides, nitrides, oxides and phosphides free to grow and one atomic layer of the film within reach. Any carbon of its own can also become graphite, with no barrier, in a third such run, and in no other. In those three its own O, and its N except on a nitride, are crowded as its other fragments are. No other solid has a surface of its own, so the model can miss the growth of an oxide that ends a real window. The cycles ended sooner only where they repeated exactly, or were very slow to integrate. Any others are marked as still changing if their deposit varied by over 5% plus 0.005 atoms a nm² in the last 30, unless they swing. A swing's mean can depend on the time steps. Bare foreign adatoms that are under 1e-20 a site name no solid, unless the face also holds islands of them, or bare carbon chains.", "crowding": "A fragment's binding weakens as in DFT's layers of it, or of one with the same two or more atoms other than H, and steeply beyond the densest, which a small cell can make too sharp for a large ligand. Any other, and NH3, is raised by the layer's spreading pressure times its van der Waals footprint, and if it's volatile by at most its binding. Any attraction in DFT's layers is left out, unless single atoms gather into islands. A gas with a calculated vapour pressure counts as volatile above 1e-4 Pa, a sharp switch that can itself start or stop the growth. Only this cycle's own layers lend their curves, so another cycle on this face may crowd the same fragment differently. A molecule that may lie on top of the layer takes almost no room, so one that evaporates slowly can pile up past a layer. A metal complex's saddle is raised as its reactants are, and any other by the mean of its two sides. There are no hydrogen bonds between unlike species, so NH3 and H2O are hindered too much. In 5678 of our rev-vdW-DF2 calculations of a fragment or a saddle in a layer of another, made after this rule was chosen, the mean rise was 0.52 eV, and 0.80 eV by this rule, whose mean error was 0.50 eV (77% of the rises' mean size). 40% of those layers were of O, CO, Cl or F, and 75% on pure metals. A full layer can jam, since a step's products need their whole size in it, which can give a false lack of growth. Growth can be very sensitive to those sizes: making one residue 7% smaller cut one cycle's a hundredfold, and giving fragments that differ only in H their own sizes, in place of one, moved some onsets by over 200 K, in several functionals alike. The model also assumes that H crowds only H, that bare metal atoms crowd only each other, that a co-reactant's own O, N, halogen, Si, B, Al or Zn species crowd only each other (but for O beside a halide or oxide precursor), and that all the rest crowd each other. In DFT's layers those groups do crowd each other. The assumption stands in for a real layer's defects and for reactions on top of it, so the groups' amounts can add up to more than a real face holds. One further run has a single group. Where a layer was calculated in two cells, and its lone fragment binds more strongly in the wider one than in the narrower, that gain is left out, as is any smaller repulsion. Here an adsorbed metal atom with two or more O and nothing else is crowded as those O are, since by its footprint it would take the place of a layer of O. DFT's few cells of such oxides among O crowd them less than that, so their escape may be underestimated."}, "checks_against_measurements": ["This model missed our pass mark against published processes (70% of each outcome right, and temperatures within 50 K, better than guessing their median and 75% in order). So did an earlier version, whose cases guided its changes. It ran at its own doses, on flat faces, and is fitted to no case, but wasn't built blind to any. Growth counted, self-limited or not, at any temperature that the paper tried, unless one foreign solid stayed favoured. The figures are rev-vdW-DF2's. Its new cases are too few for a pass. Of 6 processes that grew the metal, it grew it in 3, but all of those are just old cases with one more dose. In 6 that grew an oxide or a nitride, it grew no metal, but nothing else either. For 7 precursors, its temperatures of decomposition were a mean 219 K from the published ones (42% of the absolute temperature; +162 K with its sign), or 120 K (23%; +40 K) if their carbon can become graphite, against 85 K for guessing their median. Many of the published ones are only upper bounds, and one is disputed. On the old cases, which are no test of the changes, it grew the metal in 19 of the 24 that did (RPBE in 4, and rev-vdW-DF2 in 2 if every adsorbate crowds every other), and wrongly in 3 of the 11 that didn't. It was off by 78 K (16%; +58 K) in 18 lowest reported temperatures of growth, against 47 K for guessing, and by 267 K (50%; +255 K) in 8 of decomposition, or 126 K (24%; +37 K) with graphite, against 86 K. Temperatures outside 50 to 650 °C count as those ends, and without graphite 9 of the 15 precursors didn't decompose below 650 °C. Most of the processes that grew the metal burn the ligands of Ru, Rh or Ir, and none confirms the model's growth from a chloride, or of a silicide or an aluminide.", "Against the tabulated enthalpies of 26 whole reactions of 12 precursors (halides, carbonyls and RuO₄), for each molecule of precursor, the mean absolute error was 1.57 eV (47% of the mean size) in rev-vdW-DF2, 1.59 (47%) in r²SCAN+rVV10, 1.94 (57%) in optB88-vdW and 1.76 (52%) in RPBE. Every one was too far uphill in every method, so the methods' spread doesn't show this error. VASP repeated three of them in all but RPBE, and was a further 0.05 to 0.36 eV uphill (2% to 13% of the error). In rev-vdW-DF2, 93 differences between them of over 0.3 eV (5.1 on average) were 15% off, and 95% had the right sign. So rev-vdW-DF2 missed our pass mark (0.5 eV and 15%). For 3 that burn two precursors' ligands, the mean absolute error was 5.53 eV (8.9% of the mean size) in rev-vdW-DF2, 4.46 (7.1%) in r²SCAN+rVV10, 5.67 (9.1%) in optB88-vdW and 4.88 (7.8%) in RPBE. So rev-vdW-DF2 missed our pass mark (the same).", "Against 15 barriers of small molecules on Ru, Rh, Ir and NiAl, derived from measurements (three are those of functionals that match molecular beams, one of them RPBE), the mean absolute error was 0.41 eV (46% of the mean size) in rev-vdW-DF2, 0.50 (55%) in r²SCAN+rVV10, 0.35 (39%) in optB88-vdW and 0.16 (18%) in RPBE. On average rev-vdW-DF2 put the 7 from the gas 0.56 eV (77%) too low, the 5 splittings on the surface 0.29 eV (31%) too low and the 3 recombinations 0.28 eV (22%) too high. In rev-vdW-DF2, 29 differences between them of over 0.2 eV (0.87 on average) were 58% off, and 86% had the right sign. So rev-vdW-DF2 missed our pass mark (0.2 eV and 25%, with differences under 50% off and 85% right in sign). RPBE met it. Trends between faces are barely tested. No measured case had a halogen, a precursor or a large ligand, or was on Mo or a silicide.", "Against 9 binding energies of H, O and small molecules on Ru, Rh and Ir, derived from measurements, the mean absolute error was 0.33 eV (29% of the mean size) in rev-vdW-DF2, 0.49 (43%) in r²SCAN+rVV10, 0.33 (29%) in optB88-vdW and 0.29 (25%) in RPBE. In rev-vdW-DF2, all of them were too strong. RPBE's error is mostly that of NH₃ and two alkanes, which it binds too weakly or not at all. In rev-vdW-DF2, 7 differences between them of over 0.2 eV (0.61 on average) were 25% off, and 100% had the right sign. So rev-vdW-DF2 missed our pass mark (0.2 eV and 25%, with differences under 50% off and 85% right in sign). Trends between faces are barely tested. No measured case had a halogen, a precursor or a large ligand, or was on Mo or a compound."], "this_network": {"fragments": 135, "steps": {"with a saddle": 226, "with no saddle on their lowest proposed path": 1, "with an estimated top": 3}, "layers": 12}, "how_steps_are_given": "All are for the bare face, and count from reactants that lie apart, so crowding changes them. A rate is the constant times each reactant's coverage, and a landing's is for one site at its dose's pressure. The bonds and the prefactor are rev-vdW-DF2's, and the prefactor goes with the electronic barrier at 300 °C. The lists of fastest steps rank only scissions, chosen transfers and desorption, and not additions or most other reverse steps, which may be faster.", "cycle": {"simulation": "rev-vdW-DF2's at 350 °C", "outcome": "growth; the deposit rises steeply with a longer dose of Ru(cymene)(chd), to several layers", "its mean cycle's balance for each Ru atom, to two figures, without traces but with side reactions, which an endless supply of gas can make huge": "Ru(cymene)(chd)(g) + 3.1e+06 O3(g) → Ru(s) + 0.73 cymene(g) + 0.77 C6H6(g) + 3.4 CO2(g) + 0.54 CO(g) + 2.9 H2(g) + 4.6e+06 O2(g) + 0.63 H2O(g)", "route": "One closed route along that cycle's net flows, for one unit of Ru. Others run beside it, so its net reaction needn't be the balance. On balance this route takes up no O3.", "net": {"reaction": "Ru(cymene)(chd)(g) → Ru(s) + cymene(g) + C6H6(g) + H2(g)", "electronic energy, and free energy at 200, 300 and 400 °C with each gas at 1 bar, in eV": {"rev-vdW-DF2": [-0.9, -2.62, -2.93, -3.24], "r²SCAN+rVV10": [-0.75, -2.47, -2.78, -3.09], "optB88-vdW": [-1.01, -2.74, -3.05, -3.36], "RPBE": [-1.35, -3.07, -3.38, -3.69]}, "agreement": "The functionals agree on the sign at 300 °C, where they differ by up to 0.60 eV, or 20% of its mean size.", "by_other_methods": {"about": "Enthalpy at 298 K, partly from measurement. The gases and the solid's free atoms are in each method, in Gaussians, with rev-vdW-DF2's vibrations. It has no spin–orbit coupling, whose lowering of a heavy atom would put deposition further downhill. No rate or simulation uses it. Against the tabulated enthalpies of 12 reductions of gaseous halides and oxides by H₂, the mean absolute error was 0.46 eV (20% of the mean size) in ωB97M-V, 0.55 (23%) in ωB97M(2) and 0.35 (15%) in CCSD(T). So ωB97M-V missed our pass mark (0.5 eV and 15%). On the 26 reactions by which the slabs' methods were checked, the mean absolute error was 0.72 eV (21% of the mean size) in ωB97M-V, 0.85 (25%) in ωB97M(2) and 0.32 (9.4%) in CCSD(T). On the 3 that burn ligands, the mean absolute error was 1.68 eV (2.7% of the mean size) in ωB97M-V, 1.68 (2.7%) in ωB97M(2) and 0.32 (2.1%) in CCSD(T) (on the 1 that gave a value). No scored case had Rh or Ir.", "enthalpy_at_25_°C_eV": {"CCSD(T)": -0.64, "ωB97M-V": -1.27, "ωB97M(2)": -0.3}}}, "doses": [{"dose": "Ru(cymene)(chd)", "sum": "Ru(cymene)(chd)(g) → Ru(s) + cymene(g) + C6H6(g) + H2(g)", "steps": [{"step": "Ru(cymene)(chd)(g) → Ru(cymene)(chd)*", "rev-vdW-DF2": [-5.67, 0.0, 3.7, 3.6, 3.6], "r²SCAN+rVV10": [-6.4, 0.0, 3.7, 3.6, 3.6], "optB88-vdW": [-5.51, 0.0, 3.7, 3.6, 3.6], "RPBE": [-2.05, 0.0, 3.7, 3.6, 3.6]}, {"step": "Ru(cymene)(chd)* → Ru(cyclo[CH2CHCHCHCHCH])(cymene)* + H*", "rev-vdW-DF2": [-0.57, 0.08, 13.0, 13.0, 13.0], "r²SCAN+rVV10": [-0.65, 0.05, 13.0, 13.1, 13.1], "optB88-vdW": [-0.54, 0.15, 12.3, 12.4, 12.4], "RPBE": [-0.55, 0.2, 11.8, 11.9, 12.1], "bonds_at_the_saddle": "C–H 1.37 Å", "log10_prefactor": 13.7}, {"step": "Ru(cyclo[CH2CHCHCHCHCH])(cymene)* → Ru(cymene)* + cyclo[CH2CHCHCHCHCH]*", "rev-vdW-DF2": [-0.61, 0.38, 8.8, 9.5, 10.1], "r²SCAN+rVV10": [-0.73, 0.43, 8.2, 9.0, 9.7], "optB88-vdW": [-0.62, 0.3, 9.6, 10.2, 10.6], "RPBE": [-0.77, 0.23, 10.4, 10.8, 11.2], "bonds_at_the_saddle": "Ru–C 3.14 Å", "log10_prefactor": 12.9}, {"step": "cyclo[CH2CHCHCHCHCH]* → C6H6* + H*", "rev-vdW-DF2": [-0.55, 0.32, 10.6, 10.9, 11.2], "r²SCAN+rVV10": [-0.59, 0.34, 10.3, 10.7, 11.0], "optB88-vdW": [-0.48, 0.42, 9.5, 10.0, 10.5], "RPBE": [-0.33, 0.55, 8.1, 8.9, 9.5], "bonds_at_the_saddle": "C–H 1.42 Å", "log10_prefactor": 13.7}, {"step": "C6H6* → C6H6(g)", "rev-vdW-DF2": [2.53, 2.53, -10.4, -5.7, -2.5], "r²SCAN+rVV10": [2.88, 2.88, -14.1, -8.8, -5.1], "optB88-vdW": [2.37, 2.37, -8.6, -4.2, -1.2], "RPBE": [0.93, 0.93, 6.7, 8.4, 9.5], "log10_prefactor": 16.6}, {"step": "2 H* → H2*, with no saddle by assumption", "note": "Many starts of H2* fell apart as they relaxed on the learned potential PET-MAD, so the simulation lets it split and rejoin with no saddle, beside any path that has one. DFT didn't test that.", "reaction_energy_eV": {"rev-vdW-DF2": 0.68, "r²SCAN+rVV10": 0.75, "optB88-vdW": 0.67, "RPBE": 0.64}}, {"step": "H2* → H2(g)", "rev-vdW-DF2": [0.61, 0.61, 7.9, 9.0, 9.7], "r²SCAN+rVV10": [0.76, 0.76, 6.3, 7.6, 8.5], "optB88-vdW": [0.55, 0.55, 8.5, 9.5, 10.1], "RPBE": [0.41, 0.41, 10.0, 10.7, 11.1], "log10_prefactor": 14.3}, {"step": "RuO(cymene)* → RuO* + cymene*", "rev-vdW-DF2": [-0.39, 0.15, 10.5, 10.9, 11.1], "r²SCAN+rVV10": [-0.48, 10.1, 10.5, 10.8], "optB88-vdW": [-0.41, 0.12, 10.9, 11.2, 11.4], "RPBE": [-0.44, 0.01, 12.0, 12.1, 12.2], "bonds_at_the_saddle": "Ru–C 3.31 Å", "log10_prefactor": 12.2}, {"step": "cymene* → cymene(g)", "rev-vdW-DF2": [2.9, 2.9, -11.4, -6.0, -2.2], "r²SCAN+rVV10": [3.42, 3.42, -16.9, -10.5, -6.1], "optB88-vdW": [2.76, 2.76, -9.9, -4.7, -1.2], "RPBE": [0.64, 0.64, 12.7, 13.1, 13.1], "log10_prefactor": 19.5}, {"step": "RuO* → Ru(s) + O*, as at a kink, with no saddle by assumption", "reaction_energy_eV": {"rev-vdW-DF2": -0.44, "r²SCAN+rVV10": -0.44, "optB88-vdW": -0.43, "RPBE": -0.41}}, {"step": "Ru(cymene)* + O* → RuO(cymene)*", "rev-vdW-DF2": [0.61, 1.5, 3.6, 5.0], "r²SCAN+rVV10": [0.74, 1.28, -0.3, 2.1, 3.7], "optB88-vdW": [0.64, 1.07, 1.9, 3.9, 5.3], "RPBE": [0.58, 1.03, 2.3, 4.3, 5.6], "bonds_at_the_saddle": "Ru–O 2.33 Å", "log10_prefactor": 13.3}]}]}, "competing_reactions": {"fastest_steps_of_each_reactant_and_ligand": {"Ru(cymene)(chd)*": [{"step": "Ru(cymene)(chd)* → Ru(cyclo[CH2CHCHCHCHCH])(cymene)* + H*", "values": "as above"}, {"step": "Ru(cymene)(chd)* → Ru(cymene)* + chd*", "rev-vdW-DF2": [-0.77, 0.48, 8.1, 9.1, 9.8], "r²SCAN+rVV10": [-0.89, 0.54, 7.6, 8.6, 9.4], "optB88-vdW": [-0.81, 0.39, 9.1, 9.9, 10.5], "RPBE": [-1.01, 0.23, 10.9, 11.4, 11.7], "bonds_at_the_saddle": "Ru–C 3.18 Å", "log10_prefactor": 13.4}, {"step": "Ru(cymene)(chd)* → Ru(cyclo[C(CH(CH2)(CH3))CHCHC(CH3)CHCH])(chd)* + H*", "rev-vdW-DF2": [0.08, 0.7, 6.4, 7.4, 8.2], "r²SCAN+rVV10": [-0.01, 0.65, 6.8, 7.8, 8.5], "optB88-vdW": [0.16, 0.8, 5.3, 6.5, 7.4], "RPBE": [0.28, 1.01, 3.0, 4.6, 5.8], "bonds_at_the_saddle": "C–H 1.56 Å", "log10_prefactor": 13.5}, {"step": "Ru(cymene)(chd)* → Ru(cymene)(chd)(g)", "rev-vdW-DF2": [5.67, 5.67, -42.0, -31.3, -23.8], "r²SCAN+rVV10": [6.4, 6.4, -49.8, -37.7, -29.3], "optB88-vdW": [5.51, 5.51, -40.3, -29.9, -22.6], "RPBE": [2.05, 2.05, -3.5, 0.5, 3.3], "log10_prefactor": 18.5}], "O3*": [{"step": "O3* → O2* + O*, with no saddle by assumption", "note": "Many starts of O3* fell apart as they relaxed on the learned potential PET-MAD, so the simulation lets it split and rejoin with no saddle, beside any path that has one. DFT didn't test that.", "reaction_energy_eV": {"rev-vdW-DF2": -3.34, "r²SCAN+rVV10": -3.54, "optB88-vdW": -3.36, "RPBE": -3.2}}, {"step": "O3* → O2* + O*", "note": "Its lowest proposed path had no saddle. Any further barrier is the height of a pose on that path over the lowest one. In DFT further bonds parted beyond its top.", "rev-vdW-DF2": [-3.34, 10.1, 10.5, 10.7], "r²SCAN+rVV10": [-3.54, 10.0, 10.4, 10.7], "optB88-vdW": [-3.36, 0.18, 10.1, 10.5, 10.7], "RPBE": [-3.2, 0.33, 8.5, 9.2, 9.6], "log10_prefactor": 12.1}, {"step": "O3* → O3(g)", "rev-vdW-DF2": [4.0, 4.0, -26.2, -18.9, -13.8], "r²SCAN+rVV10": [4.37, 4.37, -30.1, -22.1, -16.5], "optB88-vdW": [4.08, 4.08, -27.0, -19.5, -14.3], "RPBE": [3.33, 3.33, -19.0, -13.0, -8.7], "log10_prefactor": 16.3}], "cymene*": [{"step": "cymene* → cyclo[C(CH(CH2)(CH3))CHCHC(CH3)CHCH]* + H*", "rev-vdW-DF2": [-0.39, 0.42, 9.8, 10.4, 10.8], "r²SCAN+rVV10": [-0.42, 0.48, 9.2, 9.9, 10.4], "optB88-vdW": [-0.37, 0.47, 9.3, 10.0, 10.4], "RPBE": [-0.42, 0.49, 9.1, 9.8, 10.3], "bonds_at_the_saddle": "C–H 1.52 Å", "log10_prefactor": 14.1}, {"step": "cymene* + O* → cyclo[C(CH(CH2)(CH3))CHCHC(CH3)CHCH]* + OH*", "rev-vdW-DF2": [0.0, 1.5, -1.7, 0.8, 2.6], "r²SCAN+rVV10": [0.01, 1.57, -2.4, 0.3, 2.1], "optB88-vdW": [0.0, 1.57, -2.4, 0.3, 2.2], "RPBE": [-0.08, 1.78, -4.6, -1.6, 0.6], "bonds_at_the_saddle": "C–H 1.52 Å, H–O 1.23 Å", "log10_prefactor": 14.1}, {"step": "cymene* → cymene(g)", "values": "as above"}], "chd*": [{"step": "chd* → cyclo[CH2CHCHCHCHCH]* + H*", "rev-vdW-DF2": [-0.41, 0.24, 11.3, 11.6, 11.7], "r²SCAN+rVV10": [-0.49, 0.23, 11.4, 11.6, 11.8], "optB88-vdW": [-0.36, 0.32, 10.4, 10.8, 11.1], "RPBE": [-0.31, 0.35, 10.1, 10.6, 10.9], "bonds_at_the_saddle": "C–H 1.44 Å", "log10_prefactor": 13.6}, {"step": "chd* → chd(g)", "rev-vdW-DF2": [3.05, 3.05, -14.5, -8.9, -5.0], "r²SCAN+rVV10": [3.44, 3.44, -18.6, -12.3, -7.9], "optB88-vdW": [2.97, 2.97, -13.6, -8.1, -4.4], "RPBE": [1.6, 1.6, 0.9, 3.8, 5.8], "log10_prefactor": 17.9}]}, "the_precursor_alone": {"about": "One dose and purge of the precursor on the clean face at 400 °C, in rev-vdW-DF2's simulation.", "gases_given_off_less_taken_up_per_nm2": {"H2(g)": 12, "Ru(cymene)(chd)(g)": -1.9, "C6H6(g)": 0.82, "cyclo[C(C(CH2)(CH3))CHCHC(CH3)CHCH](g)": 0.54}, "left_on_each_nm2": {"CCHCHCC*": 1.8, "CC(C)CHCHCC*": 0.95, "cyclo[C(C(C)(CH2))CCC(CH2)CHCH]*": 0.26, "cyclo[C(C)CCC(CC)CHCH]*": 0.17, "CHCHC*": 0.17}, "doubt": "For its gases to leave at 400 °C, the model's crowding has to weaken their binding: cyclo[C(C(CH2)(CH3))CHCHC(CH3)CHCH]'s by at least 1.2 eV. On a real face they may stay, or react in another way.", "one_of_its_routes": "Ru(cymene)(chd)(g) → Ru(s) + cyclo[C(C(CH2)(CH3))CHCHC(CH3)CHCH](g) + C6H6(g) + 2 H2(g)", "steps": [{"step": "Ru(cymene)(chd)(g) → Ru(cymene)(chd)*", "values": "as above"}, {"step": "Ru(cymene)(chd)* → Ru(cyclo[CH2CHCHCHCHCH])(cymene)* + H*", "values": "as above"}, {"step": "Ru(cyclo[CH2CHCHCHCHCH])(cymene)* → Ru(cymene)* + cyclo[CH2CHCHCHCHCH]*", "values": "as above"}, {"step": "Ru(cymene)* → Ru(cyclo[C(CH(CH2)(CH3))CHCHC(CH3)CHCH])* + H*", "rev-vdW-DF2": [-0.36, 0.41, 9.9, 10.4, 10.9], "r²SCAN+rVV10": [-0.4, 0.46, 9.4, 10.0, 10.5], "optB88-vdW": [-0.36, 0.45, 9.5, 10.1, 10.6], "RPBE": [-0.36, 0.31, 11.0, 11.3, 11.6], "bonds_at_the_saddle": "C–H 1.49 Å", "log10_prefactor": 14.0}, {"step": "Ru(cyclo[C(CH(CH2)(CH3))CHCHC(CH3)CHCH])* → Ru* + cyclo[C(CH(CH2)(CH3))CHCHC(CH3)CHCH]*", "rev-vdW-DF2": [0.18, 4.2, 5.9, 7.0], "r²SCAN+rVV10": [0.2, 1.01, 3.5, 5.2, 6.5], "optB88-vdW": [0.18, 1.02, 3.3, 5.1, 6.3], "RPBE": [0.03, 1.14, 2.0, 4.0, 5.4], "bonds_at_the_saddle": "Ru–C 3.01 Å", "log10_prefactor": 14.1}, {"step": "cyclo[C(CH(CH2)(CH3))CHCHC(CH3)CHCH]* → cyclo[C(C(CH2)(CH3))CHCHC(CH3)CHCH]* + H*", "rev-vdW-DF2": [-0.66, 0.33, 10.4, 10.8, 11.1], "r²SCAN+rVV10": [-0.75, 0.36, 10.0, 10.5, 10.8], "optB88-vdW": [-0.61, 0.44, 9.2, 9.8, 10.3], "RPBE": [-0.44, 0.65, 7.0, 8.0, 8.7], "bonds_at_the_saddle": "C–H 1.47 Å", "log10_prefactor": 13.7}, {"step": "cyclo[C(C(CH2)(CH3))CHCHC(CH3)CHCH]* → cyclo[C(C(CH2)(CH3))CHCHC(CH3)CHCH](g)", "rev-vdW-DF2": [4.01, 4.01, -22.7, -15.3, -10.1], "r²SCAN+rVV10": [4.55, 4.55, -28.5, -20.1, -14.2], "optB88-vdW": [3.84, 3.84, -20.9, -13.8, -8.8], "RPBE": [1.7, 1.7, 1.9, 5.0, 7.2], "log10_prefactor": 20.0}, {"step": "cyclo[CH2CHCHCHCHCH]* → C6H6* + H*", "values": "as above"}, {"step": "C6H6* → C6H6(g)", "values": "as above"}, {"step": "2 H* → H2*, with no saddle by assumption", "times": "2", "values": "as above"}, {"step": "H2* → H2(g)", "times": "2", "values": "as above"}, {"step": "Ru* → Ru(s)", "reaction_energy_eV": {"rev-vdW-DF2": -0.42, "r²SCAN+rVV10": -0.42, "optB88-vdW": -0.39, "RPBE": -0.36}}]}, "by_thermodynamics": {"about": "Each reactant's most favourable overall reaction by itself or with the film, whatever its rate, among the calculated solids and this network's gases, by rev-vdW-DF2's free energy at 300 °C.", "Ru(cymene)(chd)": {"reaction": "Ru(cymene)(chd)(g) → Ru(s) + 21/2 C(s) + 11/2 CH4(g)", "electronic energy, and free energy at 200, 300 and 400 °C with each gas at 1 bar, in eV": {"rev-vdW-DF2": [-5.54, -8.63, -9.2, -9.75], "r²SCAN+rVV10": [-5.69, -8.79, -9.35, -9.9], "optB88-vdW": [-5.72, -8.81, -9.38, -9.93], "RPBE": [-4.89, -7.99, -8.55, -9.1]}, "agreement": "The functionals agree on the sign at 300 °C, where they differ by up to 0.83 eV, or 9% of its mean size."}, "O3": {"reaction": "3/2 Ru(s) + O3(g) → 3/2 RuO2(s)", "electronic energy, and free energy at 200, 300 and 400 °C with each gas at 1 bar, in eV": {"rev-vdW-DF2": [-6.59, -5.51, -5.3, -5.09], "r²SCAN+rVV10": [-7.4, -6.32, -6.11, -5.9], "optB88-vdW": [-7.05, -5.96, -5.75, -5.54], "RPBE": [-5.23, -4.15, -3.94, -3.73]}, "agreement": "The functionals agree on the sign at 300 °C, where they differ by up to 2.17 eV, or 41% of its mean size."}}, "decomposition_in_the_gas": {"method": "Single points in Gaussian bases in our DFT code, on PBE0-D3(BJ) structures, for the single steps that a search with the learned potential OrbMol-v2 found likeliest. Saddles have transition-state theory's rates, and bonds that break without one a ceiling, from rejoining at every collision. The rates are for 10 Pa of the vapour in 100 Pa of N2, and are forward ones alone, so less is lost where the products rejoin. Surfaces, chains and routes of several steps aren't counted, and can be far faster. Against 5 measured rates of silanes' and aluminium alkyls' eliminations at high pressure, the rates were off by a mean factor of 18.1 in ωB97M-V, 19.8 in PBE0-D3(BJ) and 86.0 in r²SCAN-D4. As free-energy barriers, in ωB97M-V, 8 differences between them of over 0.2 eV (0.68 on average) were 29% off, and 100% had the right sign. So ωB97M-V missed our pass mark (tenfold, with differences under 50% off and 85% right in sign). No transition metal's rate was checked, nor the slowing at low pressure. These rates aren't in the simulation.", "Ru(cymene)(chd)": {"fastest_at_400_°C": "Ru(cymene)(chd) → Ru(chd) + cymene", "doubts": ["A cyclic diene can pass its hydrogens to the metal and on to another ligand, or lose them as H2, in several steps, which the total lacks.", "Some of these results are doubtful; see the notes after them."], "log10 of a ceiling on the calculated channels' forward rate per second at 200, 300 and 400 °C": {"ωB97M-V": [-13.9, -7.8, -3.6], "PBE0-D3(BJ)": [-13.5, -7.5, -3.4], "r²SCAN-D4": [-11.9, -6.4, -2.5], "ωB97M(2)": [-17.7, -11.2, -6.6]}, "notes_on_the_results": {"doubts": ["ωB97M-V's energy of Ru(cymene)(chd) → Ru(chd) + cymene is 34 kJ/mol below CCSD(T)'s 356 (both electronic), so the main value is unsure.", "The energy of Ru(cymene)(chd) → Ru(chd) + cymene by ωB97M(2) lies 53 kJ/mol outside the other functionals' 318 to 325 (all electronic). Either side may be wrong."]}}, "O3": {"fastest_at_400_°C": "O3 → O2 + O", "log10 of a ceiling on the calculated channels' forward rate per second at 200, 300 and 400 °C": {"ωB97M-V": [0.5, 1.8, 2.7], "PBE0-D3(BJ)": [0.5, 1.8, 2.7], "r²SCAN-D4": [-1.4, 0.2, 1.4], "ωB97M(2)": [0.3, 1.6, 2.5], "CCSD(T)": [-1.6, 0.1, 1.3]}}}}, "simulated_growth": {"about": "Simulated every 25 °C. Growth is the metal's atoms a nm² in the last cycle, and counts from 0.15. That deposit may then still be changing, by tenfold or more. What one reactant deposits otherwise is named at about that share, and etching is a net loss of the metal. Such rates assume an endless supply of gas. Self-limited growth needn't be saturated, since the cycle may clear the residues that stop a reactant by itself. A window is where growth is self-limited, the metal's share of the deposit is within 9 at.% of the film's, the precursor doesn't go on depositing with its residues, and no foreign solid is named. One is named only if it's favoured at the end of every dose (in unlimited growth, of the precursor's), among the elements and the incomplete set of compounds, nearly all binary, that were calculated. The face also has to hold over one atom a nm² of each of its foreign elements, even if only in whole ligands, so a solid may be favoured within a window too. Of several, the one that gains most for each of its atoms is named, though another may be more stable. Where the cycles swing, and no solid passes that test in all of them, one that passes it in over half of them is named. Wherever growth passed those tests as self-limited, up to five cycles were also run with the precursor's dose 100 times as long, and likewise with that of any co-reactant with Al or Zn. The precursor's part of a deposit is its metal, and that co-reactant's is all the rest. Unless that part was then under 4.5 atoms a nm², or under 7.5 times the usual growth, whole runs followed with the dose 10 and 100 times as long, and one that swings gives its mean. A rise from one length to the next is steep if each usual dose's length adds over 0.15 atoms a nm², and over a quarter of the usual growth. Growth doesn't count as self-limited where that part passes 45 atoms a nm² (80 for the precursor on a metal, with a co-reactant of Si or B, or with one of Al or Zn where the precursor alone deposits under 0.15) with or after a steep rise, even if it then levels off. Where the hundredfold dose gave under 45, but over 13.5 and over 22.5 times the usual growth, a dose 1,000 times as long was run too, which counts only if its own rise is steep. All those runs start from the clean face, which a longer dose can poison sooner, so a rise can be missed. The amounts are given up to 400 °C, and not for the further runs. All four functionals put every checked deposition from a halide, a carbonyl or RuO4 too far uphill, by about half of its enthalpy's mean size, so a lack of growth, or etching, may be false even where they agree.", "doubt": "In the model all sites are alike, and each fragment and top has the best place that was found, so on this face every site can act as the step's edge, and the terraces have no paths of their own. As the precursor lands, a ligand already lets go of much of its hold on the metal, so its binding includes that, and its first barriers aren't those of the whole molecule. Whether a search finds such a form is partly chance, and can make similar precursors' binding differ by over 2 eV. The precursor's carbon has no sink in the model's main runs, so any that stays shuts the face, and limits the growth by assumption. A lack of deposition by the precursor alone, or a window's upper end, is therefore no sign that it's stable. In the other limit, if its carbon can also become graphite with no barrier, which may be too easy, the precursor alone first goes on depositing at 225 °C in rev-vdW-DF2. Only bare C atoms and chains become graphite, so any other fragments can jam the face, and delay that by over 100 K. RuO2 or RuO3 leaves as fast as its vapour pressure in the model allows at 550 to 650 °C in rev-vdW-DF2; 600 to 650 °C in r²SCAN+rVV10; 525 to 650 °C in optB88-vdW; 400 to 600 °C in RPBE. That rate is an upper bound, and the pressure can be several powers of ten off, so any etching, onset or end of growth there is unsure. Growth counts as self-limited at 550 °C in rev-vdW-DF2, though it's unlimited at a lower temperature. Only thresholds tell the two apart, so it may still rise in step with the dose. Near or below the simulated amounts of O*, DFT's layers rebuild the face or react, so their saturation is unsure, and a real face may go on reacting.", "rev-vdW-DF2": {"°C": [100, 150, 250, 300, 350, 400], "Ru in a cycle": [0, 0, 0, 0.013, 0.073, 5.0, 690], "Ru from the precursor alone, with no sink for its carbon": [0.013, 0, 0, 0, 0, 0, 0], "Ru from the precursor alone, if its residues can form solids, and its carbon graphite, with no barrier": [0.015, 0, 0, 6.3, 9.8, 0.59, 5.2], "atoms a nm² in a cycle with longer doses of Ru(cymene)(chd)": {"325 °C, where a longer dose's amounts are still changing": {"times as long": [1, 10, 100, 1000], "Ru": [0.36, 11, 15, 51]}, "350 °C": {"times as long": [1, 10, 100], "Ru": [5.0, 1200, 2400]}}, "still_changing_in_the_last_cycle": "325 °C", "earlier_cycles_that_did_grow_where_the_last_doesn't,_if_ten_or_more": {"275 °C": 37, "300 °C": 10}, "where_the_layer_swings_from_cycle_to_cycle_so_that_the_last_ones'_mean_is_given": "350 °C", "C left in broken ligands by its first dose": [16, 18, 21, 20, 20, 21, 20], "at_300_°C_where_the_cycles_give_no_growth": {"left_on_each_nm2": {"O*": 15, "CC(C)CHCHCC*": 2.7}, "most_limiting_step": "Ru(cymene)* → Ru(cyclo[C(CH(CH2)(CH3))CHCHC(CH3)CHCH])* + H*, in the dose and purge of Ru(cymene)(chd). Its barrier on the bare face is 0.41 eV. Made ten times faster both ways, it raises the growth a few cycles later from 0.072 to 0.4, the most of 14 tried that pile up no residue."}}, "r²SCAN+rVV10": {"°C": [100, 150, 250, 300, 350, 400], "Ru in a cycle": [0, 0, 0, 0, 0.088, 3.3, 3.9], "Ru from the precursor alone, with no sink for its carbon": [0.021, 0.026, 0, 0, 0, 0, 0], "Ru from the precursor alone, if its residues can form solids, and its carbon graphite, with no barrier": [0.021, 0, 0, 0.082, 1.8, 3.3, 5.5], "atoms a nm² in a cycle with longer doses of Ru(cymene)(chd)": {"325 °C, where a longer dose's amounts are still changing": {"times as long": [1, 10, 100], "Ru": [3.4, 6.7, 24]}, "350 °C, where a longer dose's amounts are still changing": {"times as long": [1, 10, 100], "Ru": [3.3, 8.4, 22]}, "375 °C": {"times as long": [1, 10, 100], "Ru": [4.0, 160, 810]}, "400 °C": {"times as long": [1, 10, 100], "Ru": [3.9, 400, 1100]}}, "still_changing_in_the_last_cycle": "325 to 350 °C", "earlier_cycles_that_did_grow_where_the_last_doesn't,_if_ten_or_more": {"300 °C": 10}, "C left in broken ligands by its first dose": [16, 17, 21, 21, 20, 20, 20], "at_300_°C_where_the_cycles_give_no_growth": {"left_on_each_nm2": {"O*": 15, "CC(C)CHCHCC*": 1.4, "cyclo[C(C)CCC(CC)CHCH]*": 1.2, "CHCHC*": 0.064}, "most_limiting_step": "Ru(cymene)* → Ru(cyclo[C(CH(CH2)(CH3))CHCHC(CH3)CHCH])* + H*, in the dose and purge of Ru(cymene)(chd). Its barrier on the bare face is 0.46 eV. Made ten times faster both ways, it raises the growth a few cycles later from 0.088 to 0.58, the most of 14 tried that pile up no residue."}}, "optB88-vdW": {"°C": [100, 150, 250, 300, 350, 400], "Ru in a cycle": [0, 0, 0, 0.036, 140, 3700, 6300], "Ru from the precursor alone, with no sink for its carbon": [0.022, 0, 34, 8.8, 0, 0, 0], "Ru from the precursor alone, if its residues can form solids, and its carbon graphite, with no barrier": [0.025, 0, 18, 150, 11000], "atoms a nm² in a cycle with longer doses of Ru(cymene)(chd)": {"325 °C": {"times as long": [1, 10, 100], "Ru": [29, 7800, 27000]}}, "still_changing_in_the_last_cycle": "250 to 300 °C", "earlier_cycles_that_did_grow_where_the_last_doesn't,_if_ten_or_more": {"275 °C": 27}, "C left in broken ligands by its first dose": [16, 16, 16, 17, 19, 20, 20], "at_275_°C_where_the_cycles_give_no_growth": {"left_on_each_nm2": {"O*": 18, "CC(C)CHCHCC*": 1.9, "cyclo[C(C)CCC(CC)CHCH]*": 0.76}, "most_limiting_step": "Ru(cymene)* → Ru(cyclo[C(CH(CH2)(CH3))CHCHC(CH3)CHCH])* + H*, in the dose and purge of Ru(cymene)(chd). Its barrier on the bare face is 0.45 eV. Made ten times faster both ways, it raises the growth a few cycles later from 0.015 to 0.066, the most of 18 tried that pile up no residue."}}, "RPBE": {"°C": [100, 150, 250, 300, 350, 400], "Ru in a cycle": [0, -0.013, -0.17, 13000, 49000, 46000, 20000], "Ru from the precursor alone, with no sink for its carbon": [0.094, 1.9, 45, 580, 500, 32, 10], "Ru from the precursor alone, if its residues can form solids, and its carbon graphite, with no barrier": [0.088, 6.3, 180, 3800, 31000, 93000, 74000], "C left in broken ligands by its first dose": [14, 8.3, 7.2, 6.5, 6.2, 8.5, 12], "at_175_°C_where_the_cycles_give_no_growth": {"left_on_each_nm2": {"O*": 13, "RuO(cymene)*": 1.1, "CC(C)CHCHCC*": 0.66, "cyclo[C(C)CCC(CC)CHCH]*": 0.1}}}, "rev-vdW-DF2, if every adsorbate crowds every other": {"50 to 425 °C": "no growth of Ru, with solid RuO2 favoured", "450 °C": "etching, with solid RuO2 favoured", "475 to 525 °C": "etching", "550 °C": "unlimited growth, with solid C favoured", "575 to 650 °C": "etching"}}, "one_simulated_cycle": {"about": "The mean of the last 36 of the 100 cycles, which swing, of rev-vdW-DF2's simulation at 350 °C, on each nm². Only the largest amounts are given.", "doses": [{"dose": "Ru(cymene)(chd)", "gases_given_off_less_taken_up": {"H2(g)": 14, "Ru(cymene)(chd)(g)": -5.0, "C6H6(g)": 3.8, "cymene(g)": 3.6, "CO(g)": 2.6, "CO2(g)": 2.6, "H2O(g)": 1.8}, "left_after_its_purge": {"O*": 2.6, "C2*": 2.5, "CC(C)CHCHCC*": 1.3, "cyclo[C(C)CCC(CC)CHCH]*": 0.14, "CHCHC*": 0.075}}, {"dose": "O3", "gases_given_off_less_taken_up": {"O2(g)": 23000000, "O3(g)": -15000000, "CO2(g)": 14, "H2O(g)": 1.3, "H2(g)": 0.0087}, "left_after_its_purge": {"O*": 12, "CC(C)CHCHCC*": 0.14}}]}, "simulated_window_up_to_400_°C": {"rev-vdW-DF2": "none", "r²SCAN+rVV10": "325 to 350 °C", "optB88-vdW": "none", "RPBE": "none", "agreement": "The functionals disagree on whether there is one.", "rev-vdW-DF2, if every adsorbate crowds every other": "none", "what the precursor's own deposition leaves of each window if its carbon can also become graphite with no barrier": {"r²SCAN+rVV10": "none"}, "solids_within_a_cycle": "At 350 °C, in most or all of the last cycles, rev-vdW-DF2 favours solid C after Ru(cymene)(chd), by 0.05 eV an atom; and RuO2 after O3, by 0.64 eV an atom. The model keeps such atoms on top, for another dose to remove, so a real film may be less pure, or that solid.", "self-limited growth, without the window's other conditions": {"rev-vdW-DF2": "325 °C", "r²SCAN+rVV10": "325 to 350 °C", "optB88-vdW": "none", "RPBE": "none"}}}